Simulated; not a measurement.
{"formula": "AgGaTe2", "space_group": "I-42d", "property": "relaxed structure and ground state", "method": {"name": "SCAN", "program": "VASP 6.6.1", "in_general": "The crystal is relaxed with density functional theory in VASP, a plane-wave PAW code, using SCAN, a meta-GGA functional, with spin. DFT starts from a learned potential's guess (PET-MAD or PET-OMat) where that lies near the starting structure, and from the starting structure too where the guess goes far. A few collinear magnetic orders are tried wherever a moment survives, and the relaxation keeps the starting symmetry unless such an order lowers it. All this is at 0 K, for perfectly ordered crystals, without zero-point energy, spin–orbit coupling, a Hubbard U or long-range dispersion forces. VASP gives the energies, forces and stresses, and our own optimiser moves the atoms and the cell, with the stress corrected for the finite cutoff.", "caveats": ["Spin–orbit coupling, which is left out, may narrow or close this gap. In our tests on 257 tellurides, pooled over methods from PBE and r²SCAN to hybrids and G₀W₀, it took 0.2 eV off the gap in the median, and up to 0.6."]}, "values": {"volume_Å3_per_atom": 30.19, "density_g_per_cm3": 5.95, "formation_energy_eV_per_atom": -0.271, "band_gap_eV": 0.5, "least_direct_gap_eV": 0.5, "magnetic_order": "none"}, "structure": {"cell": {"a": 6.321, "c": 12.09}, "sites": [["Ag", "4a", 0, 0, 0], ["Ga", "4b", 0, 0, 0.5], ["Te", "8d", 0.266, 0.25, 0.125]], "relaxed_in": "SCAN", "starting_structure": "a measured one from the Crystallography Open Database", "before_relaxation": {"space_group": "I-42d", "cell": {"a": 6.288, "c": 11.94}, "sites": [["Ag", "4a", 0, 0, 0], ["Ga", "4b", 0, 0, 0.5], ["Te", "8d", 0.26, 0.25, 0.125]]}}, "measured": ["Measured at an unlisted temperature: a = 6.288 Å and c = 11.940 Å (Hahn et al., Zeitschrift für anorganische und allgemeine Chemie, 1953; COD 1509354). The relaxed volume is 2.3% larger. In the measured cell, the relaxed fractional coordinates put every atom within 0.04 Å of its measured place."], "notes_on_the_results": {"notes": ["Relaxed AgGaTe₂: space group I-42d, 8 atoms in the primitive cell, 30.19 Å³ per atom, 5.95 g/cm³", "Neighbours: Ag has 4 Te at 2.76 Å [AgTe₄ tetrahedron, angles 107 to 114°]. Ga has 4 Te at 2.64 Å [GaTe₄ tetrahedron]. Te has 2 Ga at 2.64 Å and 2 Ag at 2.76 Å.", "Formation energy: −0.271 eV per atom, from fcc Ag (space group Fm-3m), α-Ga (space group Cmce) and trigonal Te (space group P3_121).", "Magnetism: no moments survive from a start with parallel spins.", "Band gap (SCAN): 0.50 eV, direct, at Γ. Spin–orbit coupling, which is left out, may narrow or close this gap. In our tests on 257 tellurides, pooled over methods from PBE and r²SCAN to hybrids and G₀W₀, it took 0.2 eV off the gap in the median, and up to 0.6."]}, "run_times": {"this_calculation": ["VASP, SCAN single point, 3 runs (8 atoms): from 8.4 min (5×5×5 k-mesh) to 18 min (3×3×3 k-mesh, spin-polarised, light settings) on 4 vCPUs (AMD EPYC), summing to 36 min.", "The learned potential PET-OMat, finite-difference Hessian to precondition DFT's relaxation (8 atoms): 7 s on 4 vCPUs (Intel Xeon).", "VASP, SCAN relaxation (8 atoms, 36 k-points, 3 steps): 8.2 min on 16 vCPUs (AMD EPYC).", "VASP, SCAN single point with band energies (8 atoms, 5×5×5 k-mesh, bands at 64 k-points): 7.8 min on 16 vCPUs (AMD EPYC).", "Together these used 6.7 vCPU-hours."]}}